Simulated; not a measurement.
{"formula": "Y2MgPt3Ga4", "space_group": "P-4m2", "property": "relaxed structure and formation energy", "method": {"name": "r²SCAN", "program": "our DFT code", "known_error": "On alloys and other crystals with few anions or none in our tests, it missed measured formation enthalpies by 0.05 eV per atom and volumes by 1.5% on average. Its competing phases and elements may have used any of our builds. Put on one zero, their energies agreed within 0.13 meV per atom in nine of ten, but about one magnetic run in fifty ended in another state."}, "notes": ["A learned potential took the relaxation's first steps, and DFT finished it. No distortion of lower symmetry was looked for, except any that an order of spins or orbitals brings, so the crystal may be unstable against one.", "The values with spin–orbit coupling rest on a further run, with no atom moved. All the others leave it out. In our tests on six compounds, our DFT code and VASP differed by 0.01 eV per atom on average in the coupling's effect on the formation energy.", "The hull is built from a list of measured and predicted phases of these elements, in the same method. Most of those were relaxed by a learned potential and then loosely by DFT, which in a few left the potential's cell as it was.", "In our tests the cohesive energies of 22 transition metals missed by 0.4 eV per atom on average, and a compound carries its elements' errors in proportion.", "The states at the Fermi level are averaged over about 0.1 eV.", "A label such as Pt1 counts that element's sites, in the structure's order.", "The formation energy is relative to hcp Y (ferromagnetic in r²SCAN, unlike the real metal; the moments lower that metal by about 40 meV per Y atom), hcp Mg, fcc Pt and α-Ga.", "Our list of phases has no other structure of this formula, so none was compared."], "structure": {"cell": {"a": 4.128, "c": 11.007}, "sites": [["Y", "2g", 0, 0.5, 0.261], ["Mg", "1a", 0, 0, 0], ["Pt", "1b", 0.5, 0.5, 0], ["Pt", "2g", 0, 0.5, 0.633], ["Ga", "1c", 0.5, 0.5, 0.5], ["Ga", "1d", 0, 0, 0.5], ["Ga", "2g", 0, 0.5, 0.8545]], "relaxed_in": "r²SCAN", "before_relaxation": {"source": "a calculated one from the Alexandria database", "space_group": "P-4m2", "cell": {"a": 4.134, "c": 11.216}, "sites": [["Y", "2g", 0, 0.5, 0.2619], ["Mg", "1a", 0, 0, 0], ["Pt", "1b", 0.5, 0.5, 0], ["Pt", "2g", 0, 0.5, 0.635], ["Ga", "1c", 0.5, 0.5, 0.5], ["Ga", "1d", 0, 0, 0.5], ["Ga", "2g", 0, 0.5, 0.8547]]}}, "values": {"formation_energy_eV_per_atom": -0.932, "energy_above_hull_meV_per_atom": 70, "cohesive_energy_eV_per_atom": 4.77, "band_gap_eV": 0.0, "states_at_fermi_level_per_eV_per_atom": 0.5, "unenhanced_sommerfeld_coefficient_mJ_per_K2_per_mol_of_atoms": 1.19, "density_g_per_cm3": 9.44, "volume_Å3_per_atom": 18.76, "magnetic_order": "none", "formation_energy_with_spin_orbit_eV_per_atom": -0.921, "band_gap_with_spin_orbit_eV": 0.0, "states_at_fermi_level_with_spin_orbit_per_eV_per_atom": 0.5, "dimensions_of_bonding": 3, "is_polar": false, "nearest_neighbours_Å": {"Pt–Ga": 2.44, "Mg–Ga": 2.61, "Y–Pt": 3.14}, "neighbours": {"Y": "6 Pt (4 at 3.14 and 2 at 3.54 Å), 8 Ga (4 at 3.18 and 4 at 3.34 Å) and 2 Mg at 3.54 Å", "Mg": "4 Ga at 2.61 Å, 4 Pt at 2.92 Å and 4 Y at 3.54 Å [distorted cuboctahedron]", "Pt1": "4 Ga at 2.61 Å, 4 Mg at 2.92 Å and 4 Y at 3.54 Å [distorted cuboctahedron]", "Pt2": "5 Ga (1 at 2.44 and 4 at 2.53 Å) and 4 Y at 3.14 Å", "Ga1 and Ga2": "4 Pt at 2.53 Å, 4 Ga at 2.92 Å and 4 Y at 3.34 Å [distorted cuboctahedron]", "Ga3": "3 Pt (1 at 2.44 and 2 at 2.61 Å), 2 Mg at 2.61 Å and 4 Y at 3.18 Å"}, "lowest_mixture_of_other_formulas": [{"formula": "YPtGa2", "space_group": "Cmcm", "share_of_atoms": 0.4, "formation_energy_eV_per_atom": -1.015, "structure_is_by_analogy": true}, {"formula": "MgPtGa", "space_group": "Pnma", "share_of_atoms": 0.3, "formation_energy_eV_per_atom": -0.782, "structure_is_by_analogy": true}, {"formula": "YPtGa", "space_group": "Pnma", "share_of_atoms": 0.3, "formation_energy_eV_per_atom": -1.203, "structure_is_from": "the Materials Project"}], "energy_above_that_mixture_meV_per_atom": 70}, "notes_on_the_results": {"notes": ["No lower state came from starting with parallel or opposed spins."]}, "run_times": {"relaxation_and_ground_state": ["The learned potential PET-MAD, first guess at the structure, which DFT may not use (10 atoms): 33 s on 4 vCPUs (Intel Xeon).", "Our DFT code, r²SCAN single point, 8 runs (10 atoms): from 9 s (196 k-points, light settings) to 28 s (196 k-points, spin-polarised, light settings) on 4 vCPUs (AMD EPYC), summing to 2.1 min.", "Our DFT code, r²SCAN single point, 4 runs (20 atoms, spin-polarised, light settings): from 17 s (98 k-points) to 2.1 min (108 k-points) on 16 vCPUs, summing to 3.1 min.", "Our DFT code, r²SCAN relaxation (10 atoms, 196 k-points, 7 steps): 27 s on 4 vCPUs (AMD EPYC).", "Our DFT code, r²SCAN relaxation (10 atoms, 432 k-points, 5 steps): 14 s on 16 vCPUs (AMD EPYC).", "Our DFT code, r²SCAN single point with band energies (10 atoms, 256 k-points, bands at 115 k-points): 19 s on 16 vCPUs (Intel Xeon).", "Our DFT code, r²SCAN single point with density of states (10 atoms, 147 k-points, 1,176-point k-mesh for the density of states): 22 s on 4 vCPUs (AMD EPYC).", "Our DFT code, r²SCAN+SOC single point with density of states (10 atoms, 147 k-points, 1,176-point k-mesh for the density of states): 35 s on 16 vCPUs (AMD EPYC).", "Together these used 82 vCPU-minutes."]}}